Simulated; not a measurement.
{"formula": "NaLa2(CO3)3F", "space_group": "P-6m2", "property": "lattice thermal conductivity", "of": {"temperature_K": 600}, "method": {"name": "the phonons' Boltzmann equation with three-phonon, four-phonon and isotope scattering, and wave-like tunnelling between branches, on forces from r²SCAN", "program": "The DFT code, phono3py 4.13 and FourPhonon 1.3, with our own scripts for the force constants", "known_error": "In our tests near 300 K, some in PBEsol, crystals that were too anharmonic for this method or had imaginary modes came out at 0.3 to 4 times the measured value."}, "notes": ["The crystal is taken as perfectly ordered, and any mixing of its elements on one kind of site, as in a solid solution, would usually lower the conductivity, and greatly if their masses differ widely.", "An element's sites are numbered in the order in which the structure lists them.", "Wavevectors q are in the reciprocal axes of the conventional cell.", "The remaining notes are on the crystal's structure and ground state.", "The gap in r²SCAN is typically 20 to 30% too narrow, by our tests."], "caution": "Some of these results are doubtful; see the notes after them.", "structure": {"cell": {"a": 5.099, "c": 8.657}, "sites": [["Na", "1a", 0, 0, 0], ["La", "2h", "1/3", "2/3", 0.2749], ["C", "1b", 0, 0, 0.5], ["C", "2i", "2/3", "1/3", 0.1938], ["O", "3k", 0.1456, 0.8544, 0.5], ["O", "6n", 0.8119, 0.1881, 0.1964], ["F", "1c", "1/3", "2/3", 0]], "relaxed_in": "r²SCAN", "starting_structure": "a calculated one from the Open Quantum Materials Database"}, "values": {"conductivity_W_per_m_K": null}, "ground_state": {"method": "r²SCAN", "program": "dft", "energy_above_hull_meV_per_atom": 0, "magnetic_order": "none"}, "notes_on_the_results": {"notes": ["The conductivity isn't settled, since the calculation gives its phonons a mean width of 10.6% of their frequencies, which is too wide for the method, whose limit is 8%. That width may be the method's error, since the crystal has stiff bonds, with phonons up to 1563 cm⁻¹, and where such bonds swing, as in a molecular ion, this method can overstate four-phonon scattering. Without four-phonon scattering, whose calculated rates are unsure once they are so high, the mean width would be 3.8%. The fitted force constants give no imaginary phonon.", "The solution itself came to 1.39 W/(m K), as a mean over directions. That and the figures below may be far off, and count as no values. In our tests, crystals that were too anharmonic mostly came out at 0.4 to 0.9 times their measured conductivities, but CuI at 4 times. The force constants were fitted to the forces in 84 randomly displaced supercells, with Born charges found by perturbation theory with r²SCAN.", "By direction, the solution came to 1.41 W/(m K) in the plane of a and b, and 1.35 along c.", "The heat capacity is 2.86 MJ/(m³ K). In displacements as large as classical thermal motion's, the cubic forces are 18% of the harmonic ones. The strongest bonds set that figure, which says little of a loosely held atom. Over all the modes, most of which carry little heat, the phonons' widths are on average 10.6% of their frequencies, and would be 3.8% without four-phonon scattering. Four-phonon collisions make 32% of the scattering of those that carry the heat.", "Half of the heat is carried by phonons below 61 cm⁻¹, and nine tenths below 206, in a spectrum that reaches 1563 and whose widest gap runs from 1113 to 1375. Half is carried by free paths of over 4.8 nm, in modes that hold 0.88% of the heat capacity. Half is carried by phonons that are faster than 2.7 km/s, and half by those that live longer than 1.6 ps. These medians follow whichever modes still carry the heat, so more scattering can raise them.", "By frequency, in steps of 50 cm⁻¹ from zero, the shares of the heat are 25, 49, 11, 5, 4, 1 and 1%, with 5% above 350. By branch, counted from the lowest at each wavevector, the first 6 carry 15, 27, 23, 6, 3 and 8%, and the other 42 together 18%.", "These are the 8 modes with the largest shares of the heat on this mesh of 405 wavevectors, each with its number of equivalent wavevectors, its frequency, speed and lifetime, and their joint share: branch 3 at q = (1/9, 0, 0), ×6, 53 cm⁻¹, 6.0 km/s, 3.2 ps, 7.9%; branch 3 at q = (1/9, 0, 1/5), ×12, 61 cm⁻¹, 5.1 km/s, 2.3 ps, 6.8%; branch 2 at q = (1/9, 0, 1/5), ×12, 43 cm⁻¹, 3.6 km/s, 3.8 ps, 5.7%; branch 1 at q = (1/9, 0, 0), ×6, 20 cm⁻¹, 2.4 km/s, 12 ps, 4.4%; branch 2 at q = (1/9, 0, 2/5), ×12, 56 cm⁻¹, 3.8 km/s, 2.6 ps, 3.3%; branch 3 at q = (0, 0, 1/5), ×2, 47 cm⁻¹, 5.9 km/s, 4.0 ps, 3.1%; branch 2 at q = (1/9, 0, 0), ×6, 27 cm⁻¹, 2.7 km/s, 4.8 ps, 2.4%; branch 6 at q = (1/9, 0, 2/5), ×12, 93 cm⁻¹, 4.5 km/s, 1.3 ps, 2.3%. The modes nearest Γ also stand for the longer waves that the mesh misses, so their shares, and those of the lowest frequencies, depend on the mesh. The four-phonon rates are sampled at random, so the lifetime and share of a mode that is scattered mostly that way can be far off.", "It would be 48% higher without four-phonon scattering, the same with one isotope of each element, and the same by relaxation times, which treat every collision as resisting the flow. Tunnelling between modes gives 38% of it, or 0.53 W/(m K), which is left out of the shares of the heat above. Our own correction for the longest sound waves, which phono3py's mesh samples poorly, gives 9% of the conductivity. In grains of 100 nm, whose walls scatter every phonon, it is 1.31 W/(m K), or 94% as much. That includes 0.53 W/(m K) of tunnelling, which was calculated again with the walls' scattering added to the modes' widths. Of the heat in those grains, tunnelling aside, half is carried below 69 cm⁻¹ and nine tenths below 213, and the lowest three branches carry 62%. With tunnelling, the conductivity within such a grain is 1.34 W/(m K) along a, 1.34 along b and 1.26 along c. Tunnelling isn't calculated again for the mean values without four-phonon scattering and with one isotope of each element, but is held at 0.53 W/(m K).", "By the fitted force constants, the lowest optical mode at Γ is 66 cm⁻¹, moving the atoms mostly perpendicular to c, with 100% of its kinetic energy on O (99% on O1); and the lowest mode of the waves that double the cell, at A, is 42 cm⁻¹, moving the atoms mostly perpendicular to c, with 59% of its kinetic energy on La and 23% on O (23% on O2). A mode can be low because its atoms are heavy, so these shares needn't show which atom is held most loosely.", "At 600 K its phonons are strongly damped. Heat then also shifts their frequencies, which is left out, and can change the value by a third or more. The widths and the four-phonon share may be too high, and the conductivity too low, since the crystal has stiff bonds, with phonons up to 1563 cm⁻¹, and where such bonds swing, as in a molecular ion, this method can overstate four-phonon scattering.", "A separate calculation of its harmonic spectrum, by frozen waves, found no imaginary mode at its own wavevectors."]}, "run_times": {"this_property": ["Drawing of randomly displaced supercells: 3 s on 4 vCPUs (Intel Xeon).", "r²SCAN single point, 72 runs: from 8 s (80 atoms, 4 k-points) to 17 s (80 atoms, 2×2×2 k-mesh) on 16 vCPUs (AMD EPYC), summing to 12 min.", "r²SCAN single point, 16 runs (48 atoms): from 15 s (6 k-points) to 24 s (2×2×2 k-mesh) on 4 vCPUs (AMD EPYC), summing to 5.2 min.", "r²SCAN DFPT permittivity and Born charges with their ground state (16 atoms, 75 k-points, further k-points of its own for the field's response): 15 s on 16 vCPUs (AMD EPYC).", "phono3py and FourPhonon, phonon Boltzmann transport with three-phonon scattering and randomly sampled four-phonon processes, after a fit of force constants to given forces (16 atoms, 405 three-phonon q-points): 1.8 min on 16 vCPUs (Intel Xeon).", "Together these used 4.2 vCPU-hours."]}}